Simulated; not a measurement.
{"formula": "BaSn2O2(OH)2", "space_group": "P2_1/m", "property": "Seebeck coefficient against doping and temperature", "of": {"carriers": "holes"}, "method": {"name": "Boltzmann equation at a constant relaxation time, on HSE06's bands with spin–orbit coupling, as our own script fitted them to its levels and r²SCAN's", "program": "The DFT code and BoltzTraP2 26.3.1", "known_error": "In our only tests with gaps over 1 eV in r²SCAN, on three oxides and TiCoSb, whose gaps reach 2.2 eV, it fell short of all 14 measured coefficients, typically by a third."}, "notes": ["BoltzTraP2 interpolated the bands from 368 k-points that symmetry leaves distinct, and misses further points near the edges by about 1 meV.", "Each mass is that of one parabolic band with as many holes and the same conductivity or Seebeck coefficient.", "The values without an axis are for grains of all orientations side by side. In so low a symmetry the axes are the conductivity's principal ones, which are found anew at each doping and temperature.", "While one sign of carrier conducts, the coefficient depends on how the relaxation time changes with energy, and not on its length. The second set of values has scattering in proportion to the density of states, which in doped crystals missed measurements by more, nearly always falling short, and sometimes had the wrong sign.", "The highest power factor is sought among the dopings of 10¹⁷ to 10²¹ per cm³ that give the coefficient the carriers' own sign, and leave the Fermi level within 0.5 eV of the gap.", "Doping only moves the Fermi level in the static crystal's bands, which is crude at 10²¹ per cm³. Phonon drag and polarons are left out, and whether the crystal can be so doped or so heated isn't calculated.", "The remaining notes are on the crystal's structure and ground state.", "The gap in r²SCAN+rVV10 is typically 20 to 30% too narrow, by our tests."], "structure": {"cell": {"a": 7.181, "b": 5.731, "c": 7.514, "beta": 108.46}, "sites": [["Ba", "2e", 0.191, 0.25, 0.4351], ["Sn", "2e", 0.0873, 0.25, 0.8927], ["Sn", "2e", 0.6475, 0.25, 0.1425], ["O", "2e", 0.5289, 0.25, 0.3593], ["O", "2e", 0.7942, 0.25, 0.7081], ["O", "4f", 0.1466, 0.5013, 0.7247], ["H", "2e", 0.6348, 0.25, 0.4805], ["H", "2e", 0.7042, 0.25, 0.7808]], "relaxed_in": "r²SCAN+rVV10", "starting_structure": "a measured one from the Crystallography Open Database"}, "values": {"net_doping_per_cm3": [1e+18, 1e+19, 1e+20, 1e+21], "seebeck_coefficient_microvolt_per_K": {"300 K": [598, 400, 208, 56], "600 K": [675, 477, 280, 97], "900 K": [714, 516, 318, 126]}, "seebeck_coefficient_with_scattering_by_density_of_states_microvolt_per_K": {"300 K": [558, 360, 172, 44], "600 K": [643, 445, 251, 87], "900 K": [692, 494, 298, 118]}, "seebeck_coefficient_by_axis_microvolt_per_K": {"best conducting": {"300 K": [601, 403, 212, 64], "600 K": [685, 487, 291, 111], "900 K": [727, 529, 331, 140]}, "second": {"300 K": [592, 395, 202, 46], "600 K": [663, 464, 267, 77], "900 K": [696, 497, 299, 102]}, "third": {"300 K": [605, 406, 207, 31], "600 K": [654, 456, 256, 62], "900 K": [682, 484, 285, 87]}}, "conductivity_over_relaxation_time_1e18_per_ohm_m_s": {"300 K": [0.016, 0.16, 1.5, 13], "600 K": [0.014, 0.14, 1.4, 13], "900 K": [0.013, 0.13, 1.3, 12]}, "conductivity_over_relaxation_time_by_axis_1e18_per_ohm_m_s": {"best conducting": {"300 K": [0.026, 0.26, 2.5, 24], "600 K": [0.025, 0.25, 2.5, 24], "900 K": [0.024, 0.24, 2.4, 23]}, "second": {"300 K": [0.017, 0.17, 1.7, 13], "600 K": [0.015, 0.15, 1.4, 12], "900 K": [0.013, 0.13, 1.2, 10]}, "third": {"300 K": [0.004, 0.04, 0.41, 2.7], "600 K": [0.0035, 0.035, 0.34, 2.3], "900 K": [0.0028, 0.028, 0.27, 2.0]}}, "fermi_level_below_the_valence_band_top_eV": {"300 K": [-0.12, -0.06, 0.01, 0.15], "600 K": [-0.29, -0.17, -0.04, 0.14], "900 K": [-0.48, -0.3, -0.12, 0.12]}, "conductivity_mass_in_electron_masses": {"300 K": [1.8, 1.8, 1.8, 2.1], "600 K": [2.0, 2.0, 2.0, 2.2], "900 K": [2.1, 2.1, 2.2, 2.4]}, "seebeck_mass_in_electron_masses": {"300 K": [2.2, 2.2, 2.2, 1.9], "600 K": [2.0, 2.0, 2.0, 1.7], "900 K": [1.8, 1.8, 1.8, 1.6]}, "highest_power_factor_over_relaxation_time_1e10_W_per_m_K2_s": {"300 K": 7.2, "600 K": 15, "900 K": 21}, "doping_at_that_power_factor_per_cm3": {"300 K": 2e+20, "600 K": 4e+20, "900 K": 5e+20}, "seebeck_coefficient_at_that_power_factor_microvolt_per_K": {"300 K": 152, "600 K": 167, "900 K": 176}, "gap_of_these_bands_eV": 2.65}, "ground_state": {"method": "r²SCAN+rVV10", "program": "dft", "energy_above_hull_meV_per_atom": 30, "magnetic_order": "none"}, "notes_on_the_results": {"notes": ["The bands are r²SCAN's, corrected by a fit to HSE06's own levels at 38 k-points. Near the edges the fit misses a point that is left out of it by about 1 meV, on average.", "The bands have a gap of 2.65 eV, against a gap of 2.23 eV in r²SCAN with spin–orbit coupling.", "Within 0.3 eV of their top, the valence bands have maxima at Γ (one valley).", "The remaining notes are on the crystal's structure and ground state.", "The crystal's relaxation began in space group P2_1 with 18 atoms in the primitive cell, and ended within 0.03 Å of the higher symmetry of space group P2_1/m."]}, "run_times": {"this_property": ["r²SCAN single point (18 atoms, 36 k-points): 29 s on 4 vCPUs (AMD EPYC).", "r²SCAN single point (18 atoms, 150 k-points): 12 s on 16 vCPUs (AMD EPYC).", "r²SCAN single point with band energies, 2 runs (18 atoms, 36 k-points): 11 s (bands at 47 k-points) and 18 s (bands at 93 k-points) on 16 vCPUs (AMD EPYC).", "r²SCAN single point with band energies (18 atoms, 36 k-points, bands at 27 k-points): 45 s on 4 vCPUs (AMD EPYC).", "r²SCAN+SOC single point with band energies, 8 runs (18 atoms, 36 k-points): from 18 s (bands at 8 k-points) to 84 s (bands at 101 k-points) on 16 vCPUs, summing to 5.9 min.", "Gaussian-process model of a hybrid's correction to the bands, 3 runs: 1 s each on 4 vCPUs, summing to 3 s.", "HSE06+SOC single point with band energies, 2 runs (18 atoms, 18 k-points, light settings): 3.4 min (bands at 12 k-points) and 3.7 min (bands at 18 k-points) on 16 vCPUs.", "BoltzTraP2, band interpolation and Boltzmann transport (18 atoms, 7 bands, 368 irreducible k-points): 4 s on 4 vCPUs (Intel Xeon).", "BoltzTraP2, band interpolation and search for valleys (18 atoms, 7 bands, 368 irreducible k-points): 3 s on 4 vCPUs (Intel Xeon).", "Together these used 3.7 vCPU-hours."]}}